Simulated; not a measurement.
{"formula": "CuZn3Al12", "space_group": "P4/mmm", "property": "optical response and colour of a metal", "method": {"name": "r²SCAN", "program": "dft", "known_error": "In our tests on 21 metals, its reflectance near 633 nm missed the measured one by 4 percentage points in the median, but by 19 to 28 in copper, TiN and AuAl₂, and in an earlier test by 38 in VN."}, "notes": ["The spectrum is that of independent particles, without local fields or spin–orbit coupling. The free electrons' damping isn't calculated, but taken as 0.1 eV. The transitions between bands are smeared by 0.1 eV, and their lifetimes, which would smooth peaks and dips, are left out.", "A reflectance is a flat surface's at normal incidence, and the colour is that of its mirror reflection in daylight. They and ε are means over polarisations. The film is free-standing and has that mean ε, and the sunlight is AM1.5G. The sphere is far smaller than the wavelength, and a value for a range is a mean over photon energy. The dip is the lowest clear local minimum from 390 to 750 nm, and its place is only rough.", "The lowest plasmon is taken as the first energy at which ε₁ rises through zero with an ε₂ under 2, or under 5 if that zero is sharp. The strongest peak of energy loss can lie far higher. Over 8 eV ε₁ often grazes zero, so the plasmon can be many eV wide, and another zero could have counted. Its energy hasn't been tested against measurement."], "structure": {"cell": {"a": 3.953, "c": 15.793}, "sites": [["Cu", "1a", 0, 0, 0], ["Zn", "1b", 0, 0, 0.5], ["Zn", "2g", 0, 0, 0.2485], ["Al", "1c", 0.5, 0.5, 0], ["Al", "1d", 0.5, 0.5, 0.5], ["Al", "2h", 0.5, 0.5, 0.247], ["Al", "4i", 0, 0.5, 0.1202], ["Al", "4i", 0, 0.5, 0.3741]], "relaxed_in": "r²SCAN", "starting_structure": "a calculated one from the Alexandria database"}, "values": {"unscreened_plasma_energy_of_free_electrons_eV": 10.72, "least_unscreened_plasma_energy_over_polarisations_eV": 10.39, "polarisation_of_plasmon_and_onset": "none, as they are those of the mean ε", "lowest_plasmon_eV": 15.79, "interband_onset_eV": null, "reflectance_percent": {"450 nm": 86, "550 nm": 84, "633 nm": 79, "650 nm": 77}, "permittivity_at_633_nm": {"ε1": -31, "ε2": 39}, "dip_in_reflectance": {"wavelength_nm": 670, "reflectance_percent": 76}, "interband_ε2": {"0.5 eV": 92, "0.75 eV": 49, "1 eV": 27, "1.25 eV": 16, "1.5 eV": 15, "2 eV": 36, "3 eV": 9.7, "5 eV": 2.1}, "plasmonic_quality_−ε1/ε2_at_633_nm": 0.81, "colour_CIELAB": {"L*": 93, "a*": -2, "b*": -2, "C*": 3}, "sunlight_absorbed_by_an_opaque_piece_percent": 12, "daylight_through_a_10_nm_film_percent": 8, "width_of_hyperbolic_range_eV": 0.0, "absorption_of_a_small_sphere_in_water_um2_per_um3": {"400 to 700 nm": 4.4, "700 to 1350 nm": 1.1}, "mean_interband_ε2_from_800_to_2500_nm": 34}, "ground_state": {"method": "r²SCAN", "program": "dft", "energy_above_hull_meV_per_atom": 63, "magnetic_order": "none"}, "notes_on_the_results": {"notes": ["The free electrons' plasma energy is 10.72 eV (10.9 across c and 10.4 along c). With the transitions between bands, the lowest plasmon lies at 15.79 eV, where the mean ε₁ rises through zero and ε₂, with the free electrons' part, is 0.20.", "Up to 8 eV, the mean ε₂ of the transitions between bands has a local peak of 37 at 2.0 eV. It is already over 1 at 0.3 eV, the lowest energy that is looked at, so no onset is given. A clear window, in which it stays under 1 just above the plasmon, is looked for only where the plasmon lies under 5 eV.", "Between 0.5 and 5 eV, a small sphere of it in water absorbs with its most prominent peak at 1.80 eV, where its cross-section for each volume is 4.3 μm² per μm³ and ε is −25 + 29i for the polarisation that absorbs most. By 5 eV that cross-section has risen further, to 38. The sphere's plasmon needs ε₁ near −3.5 and a small ε₂."]}, "run_times": {"this_property": ["r²SCAN single point with independent-particle optics (16 atoms, 256 k-points, 128-point k-mesh for the optics, 127 bands, k·p interpolation between the k-points): 2.2 min on 4 vCPUs (AMD EPYC)."]}}